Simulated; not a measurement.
{"formula": "CaNiZnSi2", "space_group": "I-4m2", "property": "orbital make-up of the electronic states", "method": {"name": "r²SCAN, with Löwdin's projections of the states", "program": "our DFT code", "known_error": "In our tests on 61 crystals, our DFT code and VASP agreed within 0.05 eV on a centre and 1 point on a share nine times in ten, but another choice of orbitals often changes a share by 10 to 60% of itself, and typically moves a centre by 0.1 eV, or by 0.3 for an early metal's d and 0.7 for a metal's p."}, "notes": ["Our DFT code projects the states on free atoms' orbitals, made orthogonal by Löwdin's method, and our own script averages over energy, so counts and shares are approximate.", "A shell's centre is the mean energy of the middle 80% of its filled states, over all its element's atoms, and its marks are the means around their 10% and 90% points. Its count includes its share of the bonds, so a formally empty shell has one too.", "In our tests against measurement (in arXiv:1505.05245 and arXiv:2007.11150), r²SCAN put the d states of Zn and Cd 1.6 to 3.2 eV too high.", "Energies are from the Fermi level, and states are counted down to −12 eV, or −17 for Zn 3d and Si 3p. A shell may have gaps between its marks, so its centre is a mean and needn't be a level. Weight in a distant band can pull a mark far out, and the centre too.", "Densities of states are of both spins, and are converged to about 5%, except beside narrow peaks and in dips. Those at the Fermi level are averaged over about 0.1 eV, so beside a steep edge they take in its tail.", "The rest of the states lies in shells that aren't named, such as most elements' outer s, or in no orbital, as between the atoms. Most metals' empty p shells aren't projected on, so their neighbours' counts and shares take in part of that weight.", "The empty d shell of Ca is projected on for the shares, and not for the counts.", "The d shell of Ca is wide enough to take in part of the neighbours' states, so its weight at the Fermi level can be too high."], "values": {"filled_shells": {"Ni 3d": {"electrons_per_atom": 9.0, "centre_eV": -1.88, "lower_mark_eV": -3.1, "upper_mark_eV": -0.7}, "Zn 3d": {"electrons_per_atom": 9.9, "centre_eV": -7.84, "lower_mark_eV": -8.3, "upper_mark_eV": -7.3}, "Si 3p": {"electrons_per_atom": 3.6, "centre_eV": -3.27, "lower_mark_eV": -7.0, "upper_mark_eV": -0.7}}, "states_at_the_fermi_level_per_eV_per_atom": 0.34, "mean_states_per_eV_per_atom_in_ranges_from_the_fermi_level": {"−1.5 to 0 eV": 0.74, "−0.3 to 0 eV": 0.46, "0 to 0.3 eV": 0.3, "0 to 1.5 eV": 0.22}, "shares_at_the_fermi_level_percent": {"Si 3p": 37, "Ni 3d": 33, "Ca 3d": 15, "Zn 3d": 1, "the rest": 13}, "states_at_the_fermi_level_per_eV_per_atom_of_its_element": {"Ca 3d": 0.26, "Ni 3d": 0.57, "Zn 3d": 0.018, "Si 3p": 0.32}}, "structure": {"cell": {"a": 4.008, "c": 10.046}, "sites": [["Ca", "2a", 0, 0, 0], ["Ni", "2c", 0, 0.5, 0.25], ["Zn", "2d", 0, 0.5, 0.75], ["Si", "4e", 0, 0, 0.3814]], "relaxed_in": "r²SCAN", "starting_structure": "a calculated one from the Open Quantum Materials Database"}, "ground_state": {"method": "r²SCAN", "program": "our DFT code", "energy_above_hull_meV_per_atom": 31, "magnetic_order": "none"}, "notes_on_the_results": {"notes": ["Within 1.5 eV of the Fermi level the density of states, per eV and atom and averaged over about 0.1 eV, is highest (1.36) at −1.30 eV. It stays above half of that from −1.53 to −0.98 eV, which reaches beyond those 1.5 eV. Within 1.5 eV of the Fermi level it is lowest (0.14) at +1.45 eV."]}, "run_times": {"this_property": ["Our DFT code, r²SCAN single point with density of states, 2 runs (5 atoms, 10×10×10 k-mesh, 18×18×18 k-mesh for the density of states): 92 to 93 s each on 4 vCPUs (Intel Xeon).", "Of these, the runs added for the analysis of the shells (methods run: r²SCAN) used 6.1 vCPU-minutes.", "Of these, the runs added for the analysis of the Fermi level (methods run: r²SCAN) used 6.2 vCPU-minutes.", "A calculation may also rest on runs that weren't added for it."]}}